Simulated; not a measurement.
{"fragment": "CF", "formula": "CF", "covered_by": "O*, 4 in the cell, or 3.9 a nm²", "face": "Ru(0001)", "about": "Part of a network of reactions for the thermal atomic layer deposition of Ru on itself. The slab was cut from the crystal at rev-vdW-DF2's lattice (a = 2.711, c = 4.276 Å), and is 6.4 Å thick, with its lowest 50% of atoms held. In rev-vdW-DF2's tests of this slab with Cl, CO and an adatom, a finer k-mesh than the energies' moved an energy of adsorption by up to 0.01 eV (0.5%), a wider cell (where the site was the same) by 0.01 eV (0.6%), and more held layers by 0.07 eV (3.3%), where the percentages are of those energies' mean size.", "method": "Plane-wave PAW DFT in our DFT code. rev-vdW-DF2 made the structures and vibrations, from starts that learned potentials proposed, and r²SCAN+rVV10, optB88-vdW and RPBE are single points on those structures. optB88-vdW is close kin to rev-vdW-DF2, so their agreement shows little. RPBE has no dispersion, so it binds large fragments too weakly, to the slab and to each other. A star marks what is adsorbed. Energies are electronic, with no zero-point energy unless they say so. PET-MAD ran with D3 dispersion. The slab is Ru64, with its lowest 32 atoms held, in a cell of 1.02 nm² by 22.5 Å, with a dipole correction. Its k-mesh is 2×2 shifted for structures and 3×3 shifted for energies, which are extrapolated from a Gaussian smearing of 0.2 eV. Each energy had a search for lower electronic states. rev-vdW-DF2's also tested for a magnet, and the other methods have spin only where it found one. In a bond or a structure the slab's atoms are marked (s) and the layer's (l), and z is from the slab's highest atom under the layer alone. Atoms count as bonded within 1.22 times the sum of their covalent radii plus 0.1 Å, and hollows of different stacking aren't told apart. Wavenumbers are with the slab held still, so by the reduced mass the stretch of a bond to one of its atoms is too low, by up to about half where that atom is much the lighter. The layer is held still too, so the stretch of a heavy atom's bond to one of its light atoms can be several times too low. The layer's copies are spectators, and whatever the equation names is added to them. Every structure has that same count, which stay whole on the slab but are arranged anew, and its energy is taken against the layer alone, as its own search arranged it, which needn't be the lowest way. What is added can squeeze the spectators into the rest of a small cell, which can cost more than on a wide face at this coverage. Only a metal atom that is added, bare or in a complex, may bond to spectators, and not if one of its ligands is their like. Any other bond to one counts as another species, and so as another step. Whether such a layer would form, or last at a process's temperature, isn't tested here.", "the_layer_alone_in_rev-vdW-DF2": {"copies_by_their_bonds": {"O to 3 Ru": 4}}, "known_errors": ["Against 9 binding energies of H, O and small molecules on Ru, Rh and Ir, derived from measurements, the mean absolute error was 0.33 eV (29% of the mean size) in rev-vdW-DF2, 0.49 (43%) in r²SCAN+rVV10, 0.33 (29%) in optB88-vdW and 0.29 (25%) in RPBE. In rev-vdW-DF2, all of them were too strong. RPBE's error is mostly that of NH₃ and two alkanes, which it binds too weakly or not at all. In rev-vdW-DF2, 7 differences between them of over 0.2 eV (0.61 on average) were 25% off, and 100% had the right sign. So rev-vdW-DF2 missed our pass mark (0.2 eV and 25%, with differences under 50% off and 85% right in sign). Trends between faces are barely tested. No measured case had a halogen, a precursor or a large ligand, or was on Mo or a compound.", "That check is of clean faces. Among spectators only two values were checked, water's binding among O on Ru and CO's barrier to burning among O on Rh (with 0.44 of a layer, against the measured 0.5), and the mean absolute error was 0.18 eV (20% of the mean size) in rev-vdW-DF2, 0.33 (37%) in r²SCAN+rVV10, 0.18 (21%) in optB88-vdW and 0.27 (30%) in RPBE. These are too few for a pass.", "A lower arrangement may exist. A fragment that is no step's reactant has seldom had such a start.", "Of 161 random states and tops on covered faces, a search twice as long from another seed found one lower by over 0.1 eV for 29 (18%), by 1.12 eV at most, and only a higher one for 25. It found one for 1 of the 2 that had none.", "In 14 random cases with no spin in the narrower cells, VASP's r²SCAN+rVV10 gave the saddles' heights over their two ends within 0.008 eV of this program's on average (1.0% of their mean size), and 0.04 eV at worst."], "search": "The learned potential PET-MAD relaxed 72 starts, and then 32 changes to the lowest. Some were set aside, as a spectator rose out of contact with the slab (1 start). Another learned potential relaxed the lowest again. DFT relaxed 3 of the proposed structures.", "reaction": "CH4(g) + HF(g) → CF* + 2.5 H2(g)", "its_energy_eV": {"covered": {"rev-vdW-DF2": 1.63, "r²SCAN+rVV10": 1.81, "optB88-vdW": 1.67, "RPBE": 2.17, "range": "0.54 eV, 30% of their mean size (0.18 eV without RPBE)", "signs": "agree"}, "clean": {"rev-vdW-DF2": 1.04, "r²SCAN+rVV10": 1.12, "optB88-vdW": 1.06, "RPBE": 1.57}}, "rise_from_the_clean_face_eV": {"rev-vdW-DF2": 0.59, "r²SCAN+rVV10": 0.68, "optB88-vdW": 0.61, "RPBE": 0.6, "range": "0.09 eV, 15% of their mean size (0.09 eV without RPBE)", "signs": "agree"}, "in_rev-vdW-DF2": {"bonded": "C to 3 Ru", "bonded_on_the_clean_face": "C to 3 Ru", "bonds_to_the_slab_Å": {"C1–Ru(s)": [2.01, 2.03, 2.03]}, "own_bonds_Å": {"C1–F2": 1.34}, "bader_charge_e": -0.5, "bader_charges_e": {"C1": 0.12, "F2": -0.62}, "work_function_eV": {"the_layer_alone": 5.46, "with_it": 5.72}, "wavenumbers_cm-1": "147 149 362 418 419 1102", "to_the_nearest_spectators_Å": ["C1–O(l) 4.80", "C1–O(l) 5.33", "C1–O(l) 5.33"], "structure_Å": "C1 0.00 0.00 1.23; F2 0.00 -0.01 2.57; Ru(s) -1.42 -0.79 0.01; Ru(s) 1.42 -0.79 0.01; Ru(s) 0.00 1.59 0.00; O(l) 0.00 4.80 1.26; O(l) -2.61 -4.65 1.16; O(l) 2.61 -4.65 1.16"}, "run_times": ["a search for a fragment's layers with the learned potential PET-MAD (82 atoms): 707 s on 16 vCPUs (AMD EPYC).", "anneals by molecular dynamics, and relaxations with a learned potential, and not DFT (68 atoms): 100 s on one shared H100.", "relaxations with a learned potential, and not DFT, 2 runs (68 to 70 atoms): 1 s each on one shared H100.", "rev-vdW-DF2 relaxation of a slab in our DFT code, 7 runs (68 to 70 atoms): 27 to 133 s each on 16 vCPUs (AMD EPYC, Intel Xeon).", "rev-vdW-DF2 single point on a slab in our DFT code, with a search for lower electronic states, 3 runs (68 to 70 atoms): 15 to 281 s each on 16 vCPUs (AMD EPYC).", "a search for a fragment's poses with the learned potential PET-MAD (66 atoms): 80 s on 16 vCPUs (AMD EPYC).", "a search for a fragment's poses among spectators with the learned potential PET-MAD (70 atoms): 105 s on 16 vCPUs (Intel Xeon).", "r²SCAN+rVV10 single point on a slab in our DFT code, with a search for lower electronic states, 2 runs (68 to 70 atoms): 116 to 322 s each on 16 vCPUs (AMD EPYC, Intel Xeon).", "optB88-vdW single point on a slab in our DFT code, with a search for lower electronic states, 2 runs (68 to 70 atoms): 42 to 66 s each on 16 vCPUs (AMD EPYC, Intel Xeon).", "RPBE single point on a slab in our DFT code, with a search for lower electronic states, 2 runs (68 to 70 atoms): 25 to 68 s each on 16 vCPUs (AMD EPYC, Intel Xeon).", "rev-vdW-DF2 force constants of an adsorbate by finite differences in our DFT code (70 atoms): 212 s on 16 vCPUs (Intel Xeon)."]}